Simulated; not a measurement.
{"formula": "La2PdGa2", "space_group": "C2/m", "property": "orbital make-up of the electronic states", "method": {"name": "r²SCAN, with Löwdin's projections of the states", "program": "our DFT code", "known_error": "In our tests on 61 crystals, our DFT code and VASP agreed within 0.05 eV on a centre and 1 point on a share nine times in ten, but another choice of orbitals often changes a share by 10 to 60% of itself, and typically moves a centre by 0.1 eV, or by 0.3 for an early metal's d and 0.7 for a metal's p."}, "notes": ["Our DFT code projects the states on free atoms' orbitals, made orthogonal by Löwdin's method, and our own script averages over energy, so counts and shares are approximate.", "A shell's centre is the mean energy of the middle 80% of its filled states, over all its element's atoms, and its marks are the means around their 10% and 90% points. Its count includes its share of the bonds, so a formally empty shell has one too.", "Energies are from the Fermi level, and states are counted down to −12 eV, or −17 for La 5d, Ga 4s and Ga 4p. A shell may have gaps between its marks, so its centre is a mean and needn't be a level. Weight in a distant band can pull a mark far out, and the centre too.", "Densities of states are of both spins, and are converged to about 5%, except beside narrow peaks and in dips. Those at the Fermi level are averaged over about 0.1 eV, so beside a steep edge they take in its tail.", "The rest of the states lies in shells that aren't named, such as most elements' outer s, or in no orbital, as between the atoms. Most metals' empty p shells aren't projected on, so their neighbours' counts and shares take in part of that weight.", "The d shell of La is wide enough to take in part of the neighbours' states, so its weight in the filled states and at the Fermi level can be too high.", "The f shell of La is empty in the free atom, so its count is mixed in from other states, and its weight in the filled states and at the Fermi level depends much on the projection."], "values": {"filled_shells": {"La 5d": {"electrons_per_atom": 2.0, "centre_eV": -1.89, "lower_mark_eV": -5.7, "upper_mark_eV": -0.3}, "La 4f": {"electrons_per_atom": 0.1, "centre_eV": -1.33, "lower_mark_eV": -4.0, "upper_mark_eV": -0.1}, "Pd 4d": {"electrons_per_atom": 9.2, "centre_eV": -3.19, "lower_mark_eV": -3.9, "upper_mark_eV": -2.3}, "Ga 4s": {"electrons_per_atom": 1.2, "centre_eV": -6.09, "lower_mark_eV": -7.6, "upper_mark_eV": -2.6}, "Ga 4p": {"electrons_per_atom": 2.2, "centre_eV": -1.65, "lower_mark_eV": -4.6, "upper_mark_eV": -0.2}}, "states_at_the_fermi_level_per_eV_per_atom": 0.64, "mean_states_per_eV_per_atom_in_ranges_from_the_fermi_level": {"−1.5 to 0 eV": 0.74, "−0.3 to 0 eV": 0.89, "0 to 0.3 eV": 0.74, "0 to 1.5 eV": 0.75}, "shares_at_the_fermi_level_percent": {"La 5d": 41, "Ga 4p": 39, "Pd 4d": 6, "La 4f": 6, "Ga 4s": 2, "the rest": 7}, "states_at_the_fermi_level_per_eV_per_atom_of_its_element": {"La 5d": 0.66, "La 4f": 0.092, "Pd 4d": 0.19, "Ga 4s": 0.025, "Ga 4p": 0.63}}, "structure": {"cell": {"a": 11.083, "b": 4.501, "c": 11.585, "beta": 119.78}, "sites": [["La", "4i", 0.0509, 0, 0.3459], ["La", "4i", 0.2023, 0, 0.1157], ["Pd", "4i", 0.2543, 0, 0.6752], ["Ga", "4i", 0.3734, 0, 0.4261], ["Ga", "4i", 0.4892, 0, 0.1075]], "relaxed_in": "r²SCAN", "starting_structure": "a calculated one from the Alexandria database"}, "ground_state": {"method": "r²SCAN", "program": "our DFT code", "energy_above_hull_meV_per_atom": 49, "magnetic_order": "none"}, "notes_on_the_results": {"notes": ["Within 1.5 eV of the Fermi level the density of states, per eV and atom and averaged over about 0.1 eV, is highest (1.08) at +0.75 eV. It stays above half of that from −1.18 to +1.48 eV. Within 1.5 eV of the Fermi level it is lowest (0.49) at −1.35 eV.", "The remaining notes are on the crystal's structure and ground state.", "Another structure of this formula, one from Alexandria in space group C2/m too but with its atoms arranged differently, lies 29 meV per atom below the crystal."]}, "run_times": {"this_property": ["Our DFT code, r²SCAN single point with density of states (10 atoms, 9×9×9 k-mesh, 16×16×16 k-mesh for the density of states): 1.8 min on 16 vCPUs (AMD EPYC)."]}}